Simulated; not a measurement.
{"formula": "WSeS", "space_group": "P-6m2", "property": "second-order optical susceptibility", "method": {"name": "r²SCAN perturbation theory to third order, for the electrons at low frequency with the ions held, on the structure from r²SCAN+rVV10", "program": "The DFT code, with our own scripts for the figures over directions", "known_error": "In our tests on CdTe, ZnGeP₂, GaAs and ZnO, whose gaps in r²SCAN are under 1.5 eV, the largest entries were 1.2, 1.2, 1.35 and 3.2 times those measured with infrared light (ZnO's by Zu et al., arXiv:2304.14532), and a smaller entry was far rougher."}, "notes": ["The response has local fields but no excitons, and keeps r²SCAN's own gap, which is about 1.2 eV on its k-mesh, though a mesh can miss the band edges.", "d is half of χ⁽²⁾, in Voigt's notation with x along a and z along c. Symmetry, and Kleinman's at low frequency, gives the entries that aren't listed, and all change sign in the inverted crystal.", "A powder's d is Kurtz and Perry's root mean square over orientations, which ignores phase matching. The largest d is a size, without its sign.", "A direction in square brackets is a lattice vector's.", "The values leave out spin–orbit coupling.", "The remaining notes are on the crystal's structure and ground state.", "With spin–orbit coupling a gap in r²SCAN+rVV10 is usually too narrow, so it needn't be nearer the real one than the gap without."], "caution": "The crystal's structure or ground state is in some doubt; see the notes after the results.", "structure": {"cell": {"a": 3.232, "c": 12.826}, "sites": [["W", "1a", 0, 0, 0], ["W", "1d", "1/3", "2/3", 0.5], ["Se", "2g", 0, 0, 0.3682], ["S", "2h", "1/3", "2/3", 0.1203]], "relaxed_in": "r²SCAN+rVV10", "starting_structure": "a calculated one from the Alexandria database"}, "values": {"powder_d_pm_per_V": 8.6, "largest_d_with_pump_and_harmonic_polarised_alike_pm_per_V": 12.5, "light_polarised_for_that_d": "along [1 −1 0]", "d_pm_per_V": {"d22": -12.5}, "refractive_indices_for_light_polarised": {"across c": 3.744, "along c": 2.436}, "miller_ratio_pm_per_V": 0.008}, "ground_state": {"method": "r²SCAN+rVV10", "program": "dft", "energy_above_hull_meV_per_atom": 13, "magnetic_order": "none"}, "notes_on_the_results": {"notes": ["Miller's ratio is the powder's d over the cube of the mean linear susceptibility. The run bounds its own numerical error at 0.01 pm/V in an entry of d.", "The remaining notes are on the crystal's structure and ground state.", "The crystal's relaxation began in space group P3m1 with 6 atoms in the primitive cell, and ended within 0.03 Å of the higher symmetry of space group P-6m2.", "At its size, the gap in r²SCAN+rVV10 is typically 20 to 40% too narrow, by our tests, and can be under half the real one."]}, "run_times": {"this_property": ["r²SCAN DFPT Raman tensors and χ⁽²⁾ with their ground state (6 atoms, 98 k-points, 784-point k-mesh for the density and further k-points of its own for the field's response): 85 s on 16 vCPUs (AMD EPYC)."]}}